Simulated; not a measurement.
{"material": "amorphous SiO₂/largely crystalline HfO₂ with an oxide layer of 75% Gd and 25% Ra", "family": "dipole layers between amorphous silica and largely crystalline hafnia", "design": {"dopant": "Gd", "codopant": "Ra", "share": 25}, "added_cations_1e14_per_cm2": {"Gd": 5.44, "Ra": 1.81}, "method": "Learned potentials made this structure. NEP89 quenched the two films, and PET-MAD relaxed them, and then, with every mass set to 25 u, melted the middle of the stack at 5000 K, held it at 3200 K for 4.5 ps, cooled it to 1400 K in 9 ps and then to 100 K, and relaxed it. r²SCAN in VASP at 420 eV (PAW, Γ point, dipole correction) then relaxed it for up to 12 steps, towards 0.12 eV/Å. Atoms tagged 0 stayed where the potentials put them, and those tagged 2 moved as one body. A threshold shift is the vacuum step of a blank, which is the same stack with a layer of HfO₂, less this stack's. The learned potential is poor for open 4f shells, so it melted Y in place of Gd, and only the DFT relaxation tells the two apart. There Gd is trivalent, with its 4f electrons held in the core, so their levels are left out of the gap. Our DFT code has no PAW file of Eu, Gd or Yb with 4f in the core, so VASP calculated these cells. The undoped ones are our DFT code's.", "check_against_measurements": "This method missed its check: for six elements, differences between mean shifts were 0.32 V off, where 0.25 was allowed and predicting no change gives 0.44. That supports a large change's direction, and not its size. The other quantities are unchecked. Measured with Gd alone, in other stacks: about −0.35 V from a cap of unknown dose, though +0.11 V without the gate's silicon overlayer (Caraveo-Frescas et al., Applied Physics Letters, 2012). No measured shift was compared for Ra.", "limits": "There is no silicon channel, gate metal or fixed charge, and the layer was put at the interface by hand. The potentials have no explicit long-range electrostatics. PET-MAD's energies favour large dipoles more than r²SCAN's do, so it probably exaggerates differences between layers. The slab's free faces can set its gap. The melt's height is fixed by an assumed volume for each oxide, which the added thickness mostly repeats.", "note": "This is one small glass. Its step scatters from glass to glass by 0.6 to 1.2 V, depending on the layer, so only the mean of many is a prediction. A state's shares are of its weight inside VASP's PAW spheres, and another division would give other shares.", "zero_of_the_shifts": "The blank only adds HfO₂ to HfO₂, which should shift nothing, yet its vacuum step lies 0.26 ± 0.05 V from that of the stack with no layer, for an unknown cause. So the zero of these shifts is unsure by about that much, and those from the blank were mostly more negative than the measured ones.", "threshold_shift_of_all_cells_V": {"mean": -0.665, "standard_error": 0.073, "cells": 128, "mean_from_the_stack_with_no_layer": -0.4}, "r2SCAN": {"vacuum_step_hafnia_less_silica_eV": -1.637, "slab_gap_eV": 3.904, "highest_filled_state_shares": {"Si": 0.0, "O": 0.95, "Hf": 0.0, "Gd": 0.04, "Ra": 0.0}, "lowest_empty_state_shares": {"Si": 0.0, "O": 0.14, "Hf": 0.86, "Gd": 0.0, "Ra": 0.0}, "threshold_shift_V": 0.164, "largest_force_left_eV_per_angstrom": 0.157, "dopants": {"Gd": {"effective_coordination_number": 4.64, "oxygen_bond_angstrom": 2.247, "share_of_its_oxygens_on_Si": 0.52, "share_of_its_oxygens_on_Hf": 0.38}, "Ra": {"effective_coordination_number": 5.86, "oxygen_bond_angstrom": 2.821, "share_of_its_oxygens_on_Si": 0.0, "share_of_its_oxygens_on_Hf": 0.92}}, "Si_O_Si_bridges": 44, "oxygens_on_one_Si": 8, "O_O_bonds": 0}, "structure_from_the_learned_potentials": {"cell_angstrom": [10.5, 10.5, 30.0], "elements": "Si Si O O O O O Si O O Si O O O Si O O O Si O O Si Si O O O O Si O O O O Si O Si O Si O Si O O O O O Si O Si Si Si O O Si Si O O O O O O Si O O O O O Si O Si Si O Si O O O O Hf O Hf Hf Hf O O O O O O Hf Hf Hf O O O Hf Hf Hf O O O O O Hf O O O O Hf Hf O O Hf O Hf O O O Hf Hf O O O Hf Hf O O Hf O Hf Hf O Hf O Hf O O O O O O O O O O O O Gd Gd O Gd O O O Gd Gd O O O Ra O Gd O Ra O O", "tags": "0001110101000000110010010001101100011110110111111000000001011011000101102221221221121121121221121121222211112222121212121211112221221111111122221111111111111111111", "positions_angstrom": [[7.484, 8.54, 6.438], [7.099, 0.85, 6.426], [1.597, 6.34, 6.095], [6.108, 9.486, 12.177], [6.279, 6.603, 12.518], [8.522, 10.049, 11.706], [4.735, 9.194, 9.104], [2.666, 1.077, 12.527], [6.748, 2.186, 5.56], [0.322, 0.577, 11.073], [2.865, 2.581, 6.563], [6.34, 3.605, 7.67], [8.898, 7.745, 6.484], [1.711, 3.65, 6.126], [1.023, 4.974, 6.737], [5.766, 0.5, 7.326], [4.316, 7.691, 11.595], [8.309, 6.586, 11.048], [5.43, 6.338, 6.201], [4.28, 2.982, 5.922], [7.427, 4.278, 12.3], [6.027, 9.98, 8.576], [9.657, 0.68, 8.256], [9.426, 2.78, 11.552], [5.428, 6.012, 7.816], [2.886, 7.628, 8.052], [1.308, 4.886, 8.339], [5.493, 8.056, 12.657], [2.377, 6.337, 10.113], [9.919, 5.189, 6.545], [6.664, 0.205, 9.868], [3.503, 6.212, 17.134], [6.574, 5.019, 8.453], [10.076, 2.051, 9.051], [5.82, 3.424, 6.129], [1.375, 3.023, 10.358], [7.02, 0.105, 11.442], [5.119, 8.241, 14.226], [2.772, 7.509, 11.232], [6.456, 7.503, 5.772], [3.161, 1.265, 10.899], [0.146, 5.684, 10.814], [7.07, 8.876, 7.986], [2.03, 6.94, 12.508], [7.076, 5.62, 11.468], [6.435, 5.077, 10.065], [9.771, 6.842, 11.679], [8.066, 2.786, 12.477], [9.83, 9.811, 10.799], [3.097, 2.569, 8.162], [2.08, 8.963, 5.966], [1.762, 10.338, 6.796], [2.645, 7.499, 6.448], [8.332, 1.097, 7.446], [2.472, 10.2, 8.24], [7.482, 9.965, 5.626], [10.321, 6.966, 8.496], [2.409, 8.836, 10.388], [4.007, 6.961, 5.758], [0.905, 6.052, 9.387], [2.017, 10.155, 12.983], [2.395, 1.121, 6.042], [9.444, 9.917, 9.24], [3.713, 3.821, 10.567], [0.201, 0.15, 7.126], [9.241, 6.435, 7.374], [7.943, 5.784, 8.066], [0.046, 2.118, 10.601], [3.154, 8.936, 8.974], [10.373, 8.342, 11.211], [2.958, 2.601, 9.874], [5.884, 4.93, 5.474], [5.646, 4.184, 22.51], [5.649, 7.685, 22.503], [8.174, 0.691, 22.704], [0.326, 0.632, 20.344], [8.171, 7.689, 22.701], [4.39, 0.684, 24.087], [5.892, 0.56, 20.306], [9.64, 4.187, 24.099], [2.92, 7.681, 22.694], [1.5, 5.666, 20.715], [6.87, 5.945, 20.899], [0.399, 0.697, 22.506], [4.169, 1.107, 19.393], [9.667, 9.942, 19.353], [4.391, 4.182, 24.093], [6.921, 5.782, 17.468], [1.863, 7.907, 16.832], [5.68, 2.436, 24.467], [3.217, 9.492, 17.149], [0.396, 4.184, 22.516], [9.64, 7.688, 24.088], [2.694, 5.775, 18.91], [0.418, 3.94, 20.428], [3.24, 2.43, 24.522], [1.575, 0.777, 18.72], [8.539, 3.006, 17.221], [0.432, 9.439, 24.45], [0.317, 8.808, 15.997], [1.808, 9.435, 22.983], [0.398, 7.683, 22.506], [2.924, 0.687, 22.697], [3.241, 9.432, 24.508], [9.373, 4.582, 19.277], [10.217, 4.648, 17.225], [5.434, 4.475, 20.438], [4.411, 6.27, 20.088], [8.49, 5.942, 24.521], [9.643, 0.688, 24.091], [5.651, 0.694, 22.508], [1.804, 2.434, 22.996], [3.378, 2.034, 16.631], [5.679, 9.435, 24.455], [3.836, 3.951, 19.335], [7.056, 5.937, 22.992], [2.855, 2.348, 18.486], [8.171, 4.188, 22.713], [2.514, 7.594, 15.03], [3.241, 5.937, 24.519], [5.883, 7.7, 20.306], [7.058, 9.439, 22.991], [1.651, 2.398, 20.847], [9.544, 2.268, 20.374], [8.03, 2.814, 19.166], [6.56, 2.576, 20.798], [4.389, 7.682, 24.082], [1.804, 5.932, 22.995], [8.493, 9.438, 24.519], [2.943, 9.721, 19.194], [0.43, 5.939, 24.467], [7.056, 2.438, 22.998], [4.652, 9.283, 20.111], [6.585, 4.286, 18.772], [7.15, 1.011, 18.836], [6.264, 0.817, 15.859], [3.794, 1.294, 13.751], [6.658, 7.524, 18.432], [7.023, 9.386, 20.869], [1.386, 3.896, 18.563], [8.492, 2.437, 24.526], [5.68, 5.936, 24.459], [0.432, 2.434, 24.47], [2.92, 4.183, 22.71], [2.378, 2.975, 14.884], [0.923, 8.414, 13.798], [0.643, 3.827, 15.778], [6.995, 2.822, 15.633], [3.277, 4.658, 13.931], [9.911, 6.854, 13.244], [2.275, 7.848, 18.98], [4.227, 6.227, 15.03], [4.369, 10.497, 15.405], [8.302, 2.554, 14.039], [1.676, 9.655, 20.852], [8.703, 5.939, 16.816], [8.405, 9.851, 17.014], [1.741, 2.435, 12.84], [2.25, 4.583, 11.959], [0.84, 6.274, 17.715], [9.917, 7.504, 20.057], [6.017, 5.002, 15.914], [7.0, 1.632, 11.983]]}, "structure_after_r2SCAN": {"cell_angstrom": [10.5, 10.5, 30.0], "elements": "Si Si O O O O O Si O O Si O O O Si O O O Si O O Si Si O O O O Si O O O O Si O Si O Si O Si O O O O O Si O Si Si Si O O Si Si O O O O O O Si O O O O O Si O Si Si O Si O O O O Hf O Hf Hf Hf O O O O O O Hf Hf Hf O O O Hf Hf Hf O O O O O Hf O O O O Hf Hf O O Hf O Hf O O O Hf Hf O O O Hf Hf O O Hf O Hf Hf O Hf O Hf O O O O O O O O O O O O Gd Gd O Gd O O O Gd Gd O O O Ra O Gd O Ra O O", "tags": "0001110101000000110010010001101100011110110111111000000001011011000101102221221221121121121221121121222211112222121212121211112221221111111122221111111111111111111", "positions_angstrom": [[7.484, 8.54, 6.438], [7.099, 0.85, 6.426], [1.597, 6.34, 6.095], [6.159, 9.426, 12.114], [6.296, 6.519, 12.508], [8.569, 10.01, 11.696], [4.735, 9.194, 9.104], [2.828, 0.94, 12.463], [6.748, 2.186, 5.56], [0.388, 0.512, 11.023], [2.865, 2.581, 6.563], [6.34, 3.605, 7.67], [8.898, 7.745, 6.484], [1.711, 3.65, 6.126], [1.023, 4.974, 6.737], [5.766, 0.5, 7.326], [4.365, 7.627, 11.534], [8.311, 6.589, 11.024], [5.43, 6.338, 6.201], [4.28, 2.982, 5.922], [7.52, 4.234, 12.23], [6.027, 9.98, 8.576], [9.657, 0.68, 8.256], [9.52, 2.719, 11.569], [5.428, 6.012, 7.816], [2.886, 7.628, 8.052], [1.308, 4.886, 8.339], [5.543, 7.998, 12.58], [2.385, 6.297, 10.079], [9.919, 5.189, 6.545], [6.69, 0.201, 9.857], [3.779, 5.869, 17.006], [6.574, 5.019, 8.453], [10.076, 2.051, 9.051], [5.82, 3.424, 6.129], [1.446, 2.938, 10.352], [7.071, 0.076, 11.422], [5.206, 8.171, 14.152], [2.812, 7.442, 11.196], [6.456, 7.503, 5.772], [3.262, 1.17, 10.822], [0.141, 5.648, 10.804], [7.07, 8.876, 7.986], [2.088, 6.845, 12.469], [7.117, 5.572, 11.439], [6.43, 5.059, 10.058], [9.782, 6.82, 11.653], [8.142, 2.75, 12.461], [9.868, 9.767, 10.772], [3.097, 2.569, 8.162], [2.08, 8.963, 5.966], [1.762, 10.338, 6.796], [2.645, 7.499, 6.448], [8.332, 1.097, 7.446], [2.472, 10.2, 8.24], [7.482, 9.965, 5.626], [10.321, 6.966, 8.496], [2.432, 8.791, 10.394], [4.007, 6.961, 5.758], [0.899, 6.037, 9.386], [2.142, 10.035, 12.932], [2.395, 1.121, 6.042], [9.439, 9.908, 9.226], [3.78, 3.756, 10.543], [0.201, 0.15, 7.126], [9.241, 6.435, 7.374], [7.943, 5.784, 8.066], [0.105, 2.062, 10.586], [3.154, 8.936, 8.974], [10.398, 8.289, 11.142], [3.022, 2.536, 9.852], [5.884, 4.93, 5.474], [6.008, 3.826, 22.351], [6.01, 7.326, 22.344], [8.536, 0.332, 22.545], [0.691, 0.254, 20.198], [8.533, 7.33, 22.542], [4.751, 0.326, 23.928], [6.248, 0.206, 20.165], [10.001, 3.828, 23.94], [3.281, 7.323, 22.535], [1.865, 5.297, 20.591], [7.235, 5.592, 20.741], [0.761, 0.339, 22.347], [4.512, 0.765, 19.316], [10.011, 9.584, 19.27], [4.753, 3.824, 23.934], [7.233, 5.472, 17.386], [2.135, 7.57, 16.774], [6.041, 2.078, 24.308], [3.49, 9.156, 17.04], [0.757, 3.826, 22.357], [10.002, 7.329, 23.929], [3.033, 5.453, 18.804], [0.785, 3.579, 20.292], [3.602, 2.072, 24.363], [1.937, 0.433, 18.602], [8.942, 2.647, 17.157], [0.793, 9.08, 24.291], [0.576, 8.521, 16.044], [2.17, 9.076, 22.824], [0.759, 7.325, 22.346], [3.285, 0.329, 22.538], [3.603, 9.074, 24.349], [9.707, 4.233, 19.219], [10.526, 4.31, 17.152], [5.804, 4.129, 20.289], [4.807, 5.923, 19.91], [8.852, 5.584, 24.362], [10.005, 0.33, 23.931], [6.012, 0.336, 22.349], [2.166, 2.076, 22.837], [3.734, 1.77, 16.589], [6.041, 9.077, 24.296], [4.184, 3.625, 19.239], [7.418, 5.578, 22.833], [3.195, 2.019, 18.447], [8.533, 3.829, 22.554], [2.691, 7.291, 14.95], [3.603, 5.579, 24.359], [6.244, 7.358, 20.169], [7.42, 9.08, 22.832], [2.046, 2.054, 20.703], [9.949, 1.902, 20.218], [8.408, 2.458, 19.074], [6.948, 2.23, 20.675], [4.75, 7.323, 23.923], [2.165, 5.573, 22.836], [8.854, 9.079, 24.36], [3.296, 9.377, 19.064], [0.792, 5.581, 24.308], [7.417, 2.08, 22.839], [5.053, 8.934, 19.867], [6.931, 3.903, 18.609], [7.486, 0.685, 18.71], [6.532, 0.471, 15.763], [4.021, 1.098, 13.623], [7.021, 7.228, 18.299], [7.362, 9.036, 20.741], [1.718, 3.54, 18.43], [8.854, 2.078, 24.367], [6.041, 5.577, 24.3], [0.793, 2.076, 24.31], [3.282, 3.825, 22.551], [2.708, 2.787, 14.853], [1.057, 8.294, 13.836], [0.9, 3.619, 15.625], [7.2, 2.513, 15.713], [3.535, 4.493, 13.826], [9.908, 6.861, 13.222], [2.656, 7.496, 18.883], [4.534, 6.037, 14.905], [4.611, 10.224, 15.284], [8.398, 2.537, 14.013], [2.06, 9.314, 20.719], [9.016, 5.586, 16.774], [8.65, 9.428, 16.966], [1.933, 2.297, 12.827], [2.326, 4.489, 11.967], [1.15, 5.938, 17.662], [10.211, 7.1, 19.911], [6.306, 4.779, 15.831], [7.069, 1.594, 11.981]]}, "run_times": ["melt and quench of 2 cells with the learned potential PET-MAD, 64 runs (163 atoms): 2,218 to 5,334 s each on 4 vCPUs (AMD EPYC, Intel Xeon).", "r²SCAN relaxation in VASP, 128 runs (163 atoms): 1,166 to 4,806 s each on 16 vCPUs (AMD EPYC, Intel Xeon).", "HSE06 single point in VASP, 4 runs (163 atoms): 1,309 to 2,585 s each on 16 vCPUs (AMD EPYC, Intel Xeon)."]}